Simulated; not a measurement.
{"formula": "MoCo2Rh", "space_group": "Ama2", "property": "orbital make-up of the electronic states", "method": {"name": "r²SCAN, with Löwdin's projections of the states", "program": "our DFT code", "known_error": "In our tests on 61 crystals, our DFT code and VASP agreed within 0.05 eV on a centre and 1 point on a share nine times in ten, but another choice of orbitals often changes a share by 10 to 60% of itself, and typically moves a centre by 0.1 eV, or by 0.3 for an early metal's d and 0.7 for a metal's p."}, "notes": ["Our DFT code projects the states on free atoms' orbitals, made orthogonal by Löwdin's method, and our own script averages over energy, so counts and shares are approximate.", "A shell's centre is the mean energy of the middle 80% of its filled states, over all its element's atoms, and its marks are the means around their 10% and 90% points. Its count includes its share of the bonds, so a formally empty shell has one too.", "Energies are from the Fermi level, and states are counted down to −12 eV, or −17 for Mo 4d. A shell may have gaps between its marks, so its centre is a mean and needn't be a level. Weight in a distant band can pull a mark far out, and the centre too.", "Densities of states are of both spins, and are converged to about 5%, except beside narrow peaks and in dips. Those at the Fermi level are averaged over about 0.1 eV, so beside a steep edge they take in its tail.", "The rest of the states lies in shells that aren't named, such as most elements' outer s, or in no orbital, as between the atoms. Most metals' empty p shells aren't projected on, so their neighbours' counts and shares take in part of that weight.", "The remaining notes are on the crystal's structure and ground state.", "r²SCAN puts the magnetic metals Cr, Fe and Co too low in energy beside many of their compounds, so one that has been made can seem unstable, most of all where that element is among its competing phases.", "r²SCAN can give a metal moments that are too large, or that the real one lacks, and can choose the wrong order."], "caution": "The crystal's structure or ground state is in some doubt; see the notes after the results.", "values": {"filled_shells": {"Mo 4d": {"electrons_per_atom": 5.3, "centre_eV": -3.22, "lower_mark_eV": -5.6, "upper_mark_eV": -0.9}, "Co 3d": {"electrons_per_atom": 7.8, "centre_eV": -2.35, "lower_mark_eV": -4.5, "upper_mark_eV": -0.7}, "Rh 4d": {"electrons_per_atom": 8.2, "centre_eV": -3.55, "lower_mark_eV": -5.6, "upper_mark_eV": -1.1}}, "states_at_the_fermi_level_per_eV_per_atom": 0.61, "mean_states_per_eV_per_atom_in_ranges_from_the_fermi_level": {"−1.5 to 0 eV": 1.22, "−0.3 to 0 eV": 0.71, "0 to 0.3 eV": 0.57, "0 to 1.5 eV": 1.04}, "shares_at_the_fermi_level_percent": {"Co 3d": 47, "Mo 4d": 22, "Rh 4d": 19, "the rest": 12}, "states_at_the_fermi_level_per_eV_per_atom_of_its_element": {"Mo 4d": 0.54, "Co 3d": 0.57, "Rh 4d": 0.47}}, "structure": {"cell": {"a": 4.228, "b": 9.115, "c": 5.207}, "sites": [["Mo", "4b", 0.25, 0.1688, 0], ["Co", "4b", 0.25, 0.1629, 0.4871], ["Co", "4b", 0.25, 0.4173, 0.746], ["Rh", "4b", 0.25, 0.4132, 0.2382]], "relaxed_in": "r²SCAN", "starting_structure": "a calculated one from the Open Quantum Materials Database"}, "ground_state": {"method": "r²SCAN", "program": "our DFT code", "energy_above_hull_meV_per_atom": 99, "magnetic_order": "antiferromagnetic"}, "notes_on_the_results": {"notes": ["Within 1.5 eV of the Fermi level the density of states, per eV and atom and averaged over about 0.1 eV, is highest (1.67) at −1.40 eV. Within 1.5 eV of the Fermi level it is lowest (0.57) at +0.15 eV.", "The remaining notes are on the crystal's structure and ground state.", "In its magnetic order, a distortion strains the crystal by up to 0.4% and shifts atoms by up to 0.01 Å, which is averaged out in the structure that is given."]}, "run_times": {"this_property": ["Our DFT code, r²SCAN single point with density of states (16 atoms, 252 k-points, 1,664-point k-mesh for the density of states, spin-polarised): 6.0 min on 16 vCPUs (Intel Xeon)."]}}